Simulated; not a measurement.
{"formula": "Sc2GeO5", "space_group": "C2/c", "property": "effective masses", "method": {"name": "r²SCAN without spin–orbit coupling or phonons, as the bare bands' conductivity masses, averaged over each edge's carriers at 300 K", "program": "The DFT code and BoltzTraP2 26.3.1"}, "notes": ["A carrier's mass is the harmonic mean over directions.", "The distance to the next band is the least at one k-point, among the states within 0.1 eV of the edge.", "Coordinates of k are in the reciprocal axes of the conventional cell.", "The remaining notes are on the crystal's structure and ground state.", "The gap in r²SCAN is typically 20 to 30% too narrow, by our tests."], "caution": "Some of these results are doubtful; see the notes after them.", "values": {"electron_mass_mₑ": 1.3, "electron_masses_by_direction_mₑ": {"at 40° from the normal to the bc plane": 0.82, "along b": 1.8, "at 40° from c": 1.9}, "electron_density_of_states_mass_mₑ": 1.2, "effective_density_of_conduction_states_at_300_K_per_cm3": 3.4e+19, "conduction_bottom_at": "Γ", "distance_to_the_next_conduction_band_eV": 0.19, "hole_mass_mₑ": 3.0, "hole_masses_by_direction_mₑ": {"at 31° from the normal to the ab plane": 1.4, "at 31° from a": 4.3, "along b": 29}, "hole_density_of_states_mass_mₑ": 4.8, "effective_density_of_valence_states_at_300_K_per_cm3": 2.7e+20, "valence_top_at": "zone-boundary point k = (1, 0, 0)", "distance_to_the_next_valence_band_eV": 0.06}, "structure": {"cell": {"a": 10.918, "b": 10.491, "c": 10.654, "beta": 93.48}, "sites": [["Sc", "8f", 0.0113, 0.1405, 0.4299], ["Sc", "8f", 0.1548, 0.3512, 0.9382], ["Sc", "8f", 0.1767, 0.3152, 0.2454], ["Ge", "4e", 0, 0.8563, 0.25], ["Ge", "8f", 0.1674, 0.3938, 0.544], ["O", "4e", 0, 0.2369, 0.25], ["O", "8f", 0.0128, 0.0482, 0.6149], ["O", "8f", 0.0319, 0.3065, 0.5465], ["O", "8f", 0.1366, 0.2305, 0.7805], ["O", "8f", 0.1536, 0.4557, 0.1135], ["O", "8f", 0.1663, 0.2025, 0.0749], ["O", "8f", 0.1761, 0.4536, 0.3881], ["O", "8f", 0.1971, 0.1775, 0.3962]], "relaxed_in": "r²SCAN", "starting_structure": "a calculated one from the Materials Project"}, "ground_state": {"method": "r²SCAN", "program": "dft", "energy_above_hull_meV_per_atom": 0, "magnetic_order": "none"}, "notes_on_the_results": {"notes": ["HSE06 puts the valence top at Γ, so the holes' masses may differ from these.", "The remaining notes are on the crystal's structure and ground state.", "Learned potentials relaxed some other structures of this formula and put them higher, and DFT didn't calculate them, so one may still be lower."], "on_the_method": {"known_error": "We have no test on bands as narrow as its holes', whose masses depend strongly on the functional, and whose real carriers often hop as small polarons, while in our tests the electrons' masses of 12 semiconductors were 8% off HSE06's."}}, "run_times": {"this_property": ["r²SCAN single point with band energies, 7 runs (48 atoms, 18 k-points): from 19 s (bands at 5 k-points) to 5.2 min (bands at 320 k-points) on 16 vCPUs (AMD EPYC), summing to 15 min.", "BoltzTraP2, band interpolation and Boltzmann transport (48 atoms, 15 bands, 489 irreducible k-points): 18 s on 4 vCPUs (AMD EPYC).", "Together these used 3.9 vCPU-hours."]}}